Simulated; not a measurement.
{"formula": "Zr2TiC3", "space_group": "P-3m1", "property": "orbital make-up of the electronic states", "method": {"name": "r²SCAN, with Löwdin's projections of the states", "program": "our DFT code", "known_error": "In our tests on 61 crystals, our DFT code and VASP agreed within 0.05 eV on a centre and 1 point on a share nine times in ten, but another choice of orbitals often changes a share by 10 to 60% of itself, and typically moves a centre by 0.1 eV, or by 0.3 for an early metal's d and 0.7 for a metal's p."}, "notes": ["Our DFT code projects the states on free atoms' orbitals, made orthogonal by Löwdin's method, and our own script averages over energy, so counts and shares are approximate.", "A shell's centre is the mean energy of the middle 80% of its filled states, over all its element's atoms, and its marks are the means around their 10% and 90% points. Its count includes its share of the bonds, so a formally empty shell has one too.", "Energies are from the Fermi level, and states are counted down to −17 eV. A shell may have gaps between its marks, so its centre is a mean and needn't be a level. Weight in a distant band can pull a mark far out, and the centre too.", "Densities of states are of both spins, and are converged to about 5%, except beside narrow peaks and in dips. Those at the Fermi level are averaged over about 0.1 eV, so beside a steep edge they take in its tail.", "The rest of the states lies in shells that aren't named, such as most elements' outer s, or in no orbital, as between the atoms. Most metals' empty p shells aren't projected on, so their neighbours' counts and shares take in part of that weight."], "values": {"filled_shells": {"Zr 4d": {"electrons_per_atom": 2.8, "centre_eV": null, "lower_mark_eV": null, "upper_mark_eV": -1.4}, "Ti 3d": {"electrons_per_atom": 2.6, "centre_eV": null, "lower_mark_eV": null, "upper_mark_eV": -1.3}, "C 2p": {"electrons_per_atom": 3.3, "centre_eV": -2.7, "lower_mark_eV": -4.3, "upper_mark_eV": -1.2}}, "states_at_the_fermi_level_per_eV_per_atom": 0.13, "mean_states_per_eV_per_atom_in_ranges_from_the_fermi_level": {"−1.5 to 0 eV": 0.26, "−0.3 to 0 eV": 0.11, "0 to 0.3 eV": 0.14, "0 to 1.5 eV": 0.22}, "shares_at_the_fermi_level_percent": {"C 2p": 60, "Zr 4d": 22, "Ti 3d": 15, "the rest": 3}, "states_at_the_fermi_level_per_eV_per_atom_of_its_element": {"Zr 4d": 0.087, "Ti 3d": 0.12, "C 2p": 0.16}}, "structure": {"cell": {"a": 3.253, "c": 7.93}, "sites": [["Zr", "2d", "1/3", "2/3", 0.3263], ["Ti", "1a", 0, 0, 0], ["C", "1b", 0, 0, 0.5], ["C", "2d", "1/3", "2/3", 0.8467]], "relaxed_in": "r²SCAN", "starting_structure": "a calculated one from the Open Quantum Materials Database"}, "ground_state": {"method": "r²SCAN", "program": "our DFT code", "energy_above_hull_meV_per_atom": 56, "magnetic_order": "none"}, "notes_on_the_results": {"notes": ["Part of Zr 4d lies far down, among the s bands, which pull its lower mark down to −9.6 eV, and can pull its centre too, which comes out at −3.41 eV, so neither is given as a value.", "Part of Ti 3d lies far down, among the s bands, which pull its lower mark down to −7.5 eV, and can pull its centre too, which comes out at −2.70 eV, so neither is given as a value.", "Within 1.5 eV of the Fermi level the density of states, per eV and atom and averaged over about 0.1 eV, is highest (0.49) at the lower end of that range. Within 1.5 eV of the Fermi level it is lowest (0.11) at −0.15 eV."]}, "run_times": {"this_property": ["Our DFT code, r²SCAN single point with density of states (6 atoms, 845 k-points, 4,761-point k-mesh for the density of states): 9 s on 16 vCPUs (AMD EPYC)."]}}